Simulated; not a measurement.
{"formula": "AgCuIn2Te4", "space_group": "I-4", "property": "spin–orbit splittings at the band edges", "method": {"name": "r²SCAN with spin–orbit coupling", "program": "dft", "known_error": "In our tests on 11 semiconductors with no atom heavier than tellurium, r²SCAN's split-off energies were typically 5% under the measured ones (in Carrier and Wei, arXiv:cond-mat/0403409), while its gaps are usually too narrow, and its spin splittings have had only one test against measurement (Sakano et al., arXiv:1205.3005)."}, "notes": ["The bands, and so the gap, were made self-consistent with spin–orbit coupling, with no atom moved.", "The remaining notes are on the crystal's structure and ground state.", "The ground state's two gaps alone don't show whether spin–orbit coupling has inverted the bands.", "r²SCAN+rVV10 puts Cu's and Ag's filled d levels too high, so such a compound's gap is typically 0.6 to 1.1 eV too narrow, and can close.", "With spin–orbit coupling a gap in r²SCAN+rVV10 is usually too narrow, unless the bands are inverted, so it needn't be nearer the real one than the gap without."], "caution": "Some of these results are doubtful; see the notes after them.", "structure": {"cell": {"a": 6.317, "c": 12.662}, "sites": [["Ag", "2a", 0, 0, 0], ["Cu", "2c", 0, 0.5, 0.25], ["In", "2b", 0, 0, 0.5], ["In", "2d", 0, 0.5, 0.75], ["Te", "8g", 0.2303, 0.2637, 0.1309]], "relaxed_in": "r²SCAN+rVV10", "starting_structure": "a calculated one from the Materials Project"}, "values": {"r²SCAN_gap_without_the_coupling_eV": 0.49, "r²SCAN_gap_with_the_coupling_eV": 0.29, "valence_top_at": "Γ", "conduction_bottom_at": "Γ", "valence_split_off_energy_eV": 0.56, "valence_spin_splitting_meV": 0, "valence_spin_splitting_coefficient_α_eV_Å": 0.07, "conduction_spin_splitting_meV": 0, "conduction_spin_splitting_coefficient_α_eV_Å": 0.13}, "ground_state": {"method": "r²SCAN+rVV10", "program": "dft", "energy_above_hull_meV_per_atom": 3, "magnetic_order": "none"}, "notes_on_the_results": {"notes": ["In so narrow a gap the coupling may have inverted the bands, which this calculation doesn't check.", "r²SCAN's gap with the coupling, 0.29 eV, is well under HSE06's with spin–orbit coupling, 0.71, which can make the spin splittings many times too large.", "Without the coupling, the valence edge at Γ has three levels within 3.2 meV. With it, the second pair of levels there lies 4.9 meV lower than the first, and the third 559 meV lower. That fits one threefold level which the crystal field has split, with a split-off energy of 557 meV, though the levels' orbitals weren't examined.", "Without the coupling, the conduction edge isn't a threefold level that lies clear of the other bands, so it gets no split-off energy.", "Spins at the valence edge: the band's two branches lie within 1 meV of each other. Near Γ they part by 2αk, with a linear coefficient α of 0.07 eV Å across [0 0 1] and next to nothing along it. The spins turn the opposite way to k as k goes round the point, in Dresselhaus's pattern. Their component along any one axis makes up at most 50% of their squared length, with each direction of k weighted by its splitting squared. By the same measure, Rashba's pattern makes up 0%.", "Spins at the conduction edge: the band's two branches lie within 1 meV of each other. Near Γ they part by 2αk, with a linear coefficient α of 0.13 eV Å across [0 0 1] and next to nothing along it. The spins turn the opposite way to k as k goes round the point, in Dresselhaus's pattern. Their component along any one axis makes up at most 50% of their squared length, with each direction of k weighted by its splitting squared. By the same measure, Rashba's pattern makes up 0%."]}, "run_times": {"this_property": ["r²SCAN single point, 2 runs (8 atoms): 16 s (36 k-points) and 33 s (144 k-points) on 4 vCPUs (Intel Xeon).", "r²SCAN single point with band energies, 2 runs (8 atoms, 5×5×5 k-mesh): 14 s (bands at 3 k-points) and 35 s (bands at 80 k-points) on 4 vCPUs (AMD EPYC).", "r²SCAN+SOC single point with band energies (8 atoms, 75 k-points, with a search for the band edges over many further k-points): 75 s on 16 vCPUs (AMD EPYC).", "Together these used 27 vCPU-minutes."]}}